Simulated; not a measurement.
{"formula": "CdZn3Se4", "space_group": "P-4m2", "property": "vacancy", "of": {"defect": "Se vacancy", "site": ["Se", "2g", 0, 0.5, 0.1432], "charge": 0}, "method": {"name": "r²SCAN+rVV10 supercell, relaxed in a fixed cell", "program": "dft", "known_error": "In 25 pure metals the vacancy's energy was 0.3 eV from the measured one on average and up to 1.1 eV off, and five vacancies other than O's in compounds with a gap were 0.2 to 1.1 eV too low; no alloy or metallic compound was checked, and of magnetic compounds only two oxides, whose O vacancies were 0.3 and 0.9 eV too high."}, "notes": ["It is in a supercell of 64 atoms that repeats every 11.5 Å.", "In the compound the chemical potential of Se is at most its element's, and wherever it is lower, the vacancy costs less by as much.", "Only the neutral defect was calculated, though in a crystal with a gap a charged one may cost less.", "An element's sites are numbered in the order in which the structure lists them.", "The remaining notes are on the crystal's structure and ground state.", "The gap in r²SCAN+rVV10 is typically 20 to 30% too narrow, by our tests."], "structure": {"cell": {"a": 4.051, "c": 11.604}, "sites": [["Cd", "1a", 0, 0, 0], ["Zn", "1d", 0, 0, 0.5], ["Zn", "2f", 0.5, 0.5, 0.2616], ["Se", "2g", 0, 0.5, 0.1432], ["Se", "2g", 0, 0.5, 0.6192]], "relaxed_in": "r²SCAN+rVV10", "starting_structure": "a calculated one from the Alexandria database"}, "values": {"formation_energy_with_its_atom_put_in_its_element_eV": 2.93, "the_same_with_no_atom_moved_eV": 4.19, "element_as": "trigonal Se (space group P3_121)", "change_of_net_moment_muB": 0.0}, "ground_state": {"method": "r²SCAN+rVV10", "program": "dft", "energy_above_hull_meV_per_atom": 10, "magnetic_order": "none"}, "notes_on_the_results": {"notes": ["Of the sites that DFT relaxed, the cheapest is Se1.", "Relaxing moves the nearest atoms: 2 Zn by 0.37 Å outwards; 2 Cd by 0.75 Å inwards. The only distance that shortens by 0.4 Å or more, to under 3.6 Å, is Cd–Cd, from 4.05 to 2.74 Å.", "The crystal's gap in r²SCAN+rVV10 is 1.54 eV, and the vacancy leaves no level deep in it, and no free electrons or holes. Its filled levels lie in the valence band or near it, so any electrons that it frees lie that low, which doesn't rule out a deep donor.", "A learned potential (PET-OMat) gave DFT its first guess. It also pushed the atoms around this vacancy to look for other minima, and the lowest that it reached in that way led DFT to the same energy as another starting structure. From the undistorted crystal, DFT reached the same energy. A further site was relaxed only with that potential, which puts Se2 higher, though it can misrank them."]}, "run_times": {"this_property": ["The learned potential PET-OMat, relaxations of a supercell with a vacancy (63 atoms, 2 defect positions): 51 s on 16 vCPUs (AMD EPYC).", "r²SCAN+rVV10 relaxation in a fixed cell, 4 runs (4 k-points): from 37 s (63 atoms, 5 steps) to 49 s (63 atoms, 9 steps) on 16 vCPUs (AMD EPYC), summing to 3.0 min.", "r²SCAN+rVV10 single point, 8 runs (63 atoms): from 19 s (4 k-points) to 1.8 min (3×3×3 k-mesh) on 16 vCPUs (AMD EPYC), summing to 5.6 min.", "r²SCAN+rVV10 single point, 2 runs (8 atoms): 9 s (32 k-points) and 18 s (216 k-points) on 4 vCPUs (AMD EPYC).", "Together these used 2.5 vCPU-hours.", "Its runs, timed or not, include those on the perfect crystal, but not any shared ones behind its element's energy."]}}